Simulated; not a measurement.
{"formula": "Yb2HfH8", "space_group": "Imm2", "property": "effective masses", "method": {"name": "r²SCAN without spin–orbit coupling or phonons, as the bare bands' conductivity masses, averaged over each edge's carriers at 300 K", "program": "The DFT code and BoltzTraP2 26.3.1"}, "notes": ["A carrier's mass is the harmonic mean over directions.", "The distance to the next band is the least at one k-point, among the states within 0.1 eV of the edge.", "A density-of-states mass gives the effective density of states at 300 K, and can lie under the conductivity mass where a band isn't parabolic.", "Spin–orbit coupling on its heavy atoms can change the masses markedly.", "r²SCAN puts ytterbium's filled 4f states too high, so the holes here may be theirs where a real crystal's aren't.", "Coordinates of k are in the reciprocal axes of the conventional cell.", "The remaining notes are on the crystal's structure and ground state.", "r²SCAN binds trivalent Yb too weakly, by about 0.6 eV for each Yb atom beyond its usual error, and divalent YbCl₂ by 0.4, in our tests against measurement.", "r²SCAN puts ytterbium's filled 4f states too high, so the real gap may be much wider than r²SCAN's.", "With spin–orbit coupling a gap in r²SCAN is usually too narrow, so it needn't be nearer the real one than the gap without."], "caution": "Some of these results are doubtful; see the notes after them.", "values": {"electron_mass_mₑ": 1.3, "electron_masses_by_direction_mₑ": {"along c": 0.91, "along a": 1.4, "along b": 2.5}, "electron_density_of_states_mass_mₑ": 2.3, "effective_density_of_conduction_states_at_300_K_per_cm3": 8.6e+19, "conduction_bottom_at": "near k = (0, 0, 0.54)", "distance_to_the_next_conduction_band_eV": 1.98, "hole_mass_mₑ": 5.5, "hole_masses_by_direction_mₑ": {"along c": 4.2, "along a": 4.8, "along b": 10}, "hole_density_of_states_mass_mₑ": 4.1, "effective_density_of_valence_states_at_300_K_per_cm3": 2.1e+20, "valence_top_at": "Γ", "distance_to_the_next_valence_band_eV": 0.01}, "structure": {"cell": {"a": 5.056, "b": 10.359, "c": 3.709}, "sites": [["Yb", "4d", 0, 0.325, 0], ["Hf", "2a", 0, 0, 0.1149], ["H", "4c", 0.2545, 0, 0.4999], ["H", "4d", 0, 0.1622, 0.4339], ["H", "8e", 0.241, 0.3603, 0.4937]], "relaxed_in": "r²SCAN", "starting_structure": "a guess, made by putting other elements into another crystal's structure, and relaxing or resizing it with learned potentials"}, "ground_state": {"method": "r²SCAN", "program": "dft", "energy_above_hull_meV_per_atom": 0, "magnetic_order": "none"}, "notes_on_the_results": {"notes": ["The gap of these bands, 0.13 eV, is well under HSE06's, 1.08, so their edges may be other states than the real ones, or have other shapes.", "The remaining notes are on the crystal's structure and ground state.", "Spin–orbit coupling takes the ground state's density of states at the Fermi level from 0.00 to 0.54 per eV per atom."], "on_the_method": {"known_error": "We have no test on bands as narrow as its holes', whose masses depend strongly on the functional, and whose real carriers often hop as small polarons."}}, "run_times": {"this_property": ["r²SCAN single point with band energies (11 atoms, 240 k-points, bands at 98 k-points): 14 s on 4 vCPUs (AMD EPYC).", "r²SCAN single point with band energies, 4 runs (11 atoms, 240 k-points): from 9 s (bands at 251 k-points) to 14 s (bands at 320 k-points) on 16 vCPUs (AMD EPYC), summing to 43 s.", "BoltzTraP2, band interpolation and Boltzmann transport (11 atoms, 15 bands, 588 irreducible k-points): 16 s on 4 vCPUs (AMD EPYC).", "Together these used 13 vCPU-minutes."]}}